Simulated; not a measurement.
{"film": "amorphous InGaZnO₄ of low density (5.24 g/cm³)", "defect": "an oxygen vacancy", "method": "Plane-wave PAW DFT in VASP 6.6.1, with the potentials In_d, Ga_d_GW, Zn, O and H, at 450 eV, in a periodic amorphous cell of about 72 metal atoms, made self-consistent at the one k-point (¼, ¼, ¼). Each run begins with a rough one in PBEsol, which in a charged cell gives a BRMIX warning, as it starts from neutral atoms. Every run is a single point at a structure that r²SCAN relaxed in our DFT code, in a cell that a learned potential had quenched. A defect's structure is a minimum from a search about one site. It needn't be the lowest there, nor its charge the stable one. The cell has one defect for about 100 O, and a uniform background cancels any charge. Its O are matched to the perfect film's by the least movement, which also names any vacant site, and a distance from the defect is from the nearest of that site and its H. The O K edge is the absorption of X-rays by one O's 1s electron, in the dipole approximation, as the mean of three polarisations. The cell is made self-consistent, without spin, with a whole 1s electron or half of one taken from that O and from the cell, in the meta-GGA r²SCAN or LAK. With that density held, the empty levels are found at four special k-points. A line's energy is its level, plus the cost in total energy of the whole hole in the same functional, plus one constant for each method, which puts crystalline ZnO's highest peak at 537.6 eV, the median of seven published spectra, which span 1.1 eV. Lines are Gaussians, 1 eV wide at half height, and there are no vibrations or excitations of a second electron. Everything is for 528 to 548 eV. The edge is where the cross-section first reaches 0.25 Mb, the mean energy is weighted by it, and a peak is a maximum that stands out by 3% of the highest. An initial-state shift is the depth of r²SCAN's 1s level with no hole, less the mean in the perfect cell. For that, the levels of the half of the atoms that lie furthest from the defect are aligned with the perfect cell's. The O is the hydroxyl's, or at a vacancy the one within 4 Å whose level the vacancy changes most, up or down. It's compared with the O at the same site of the perfect film. A film's spectrum would be the mean over all its O. In, Ga and Zn count as bonded to O within 2.65, 2.35 and 2.5 Å, and to H within 2.45, 2.2 and 2.25, and H to O within 1.3.", "film's_making": "The film is modelled by 8 cubic, periodic and stoichiometric cells of 168 atoms, with no surface and no hydrogen of their own. A learned potential cooled each from a melt, at 10 K/ps from 1,900 to 700 K, in a swollen box that it then released, which left it less dense, with wider voids. r²SCAN relaxed the cells to zero pressure, though a cube keeps a shear stress of about 1 GPa, and aged them: it put a vacancy (neutral, and +2) or a proton at each O, or a hydride beside each metal atom, relaxed, undid that and relaxed again, and kept any form that was over 0.04 eV lower with no O–O or metal–metal bond. A wider search can still find lower ones. A sputtered or ALD film isn't made so, and its structure may differ.", "known_errors": "At three sites in r²SCAN with a whole hole, a 3×3×3 mesh in place of the four k-points changed the cross-section by 1% on average, and moved the edge and peaks by at most 0.1 eV, though a faint peak can come or go. No larger cell was tried, and no second code has repeated a spectrum.", "lab_check": "Six measured peaks of crystalline β-Ga₂O₃, In₂O₃ and Mg(OH)₂ were compared with our nearest ones. On the scale that we had fixed beforehand, from the highest peaks of ZnO and MgO, r²SCAN's with a whole hole were 1.0 eV off on average, or 30% of the peaks' spacing, which misses our bar of 15%. That matched different peaks of MgO, so after seeing the spectra we set the scale here on ZnO alone. On it the miss is 0.5 eV (15%) with a whole hole in either functional, which is no fresh test. Half a hole does as well on the oxides, but gives no separate first peak in the hydroxide. The heights weren't checked, and we found no measured spectrum of a film like these or of a defect.", "series": "O K edges: oxygen vacancies in amorphous InGaZnO₄ of low density (5.24 g/cm³)", "cell": {"name": "cell 7, site 163", "atoms_with_no_defect": "In24 Ga24 Zn24 O96", "side_Å": 13.43, "film's_density_g/cm³": 5.24}, "charge": "0", "metals_about_the_vacant_site_in_the_perfect_film": "In2Zn", "atoms_within_4_Å_of_the_defect_or_described_below,_by_their_numbers_in_this_cell,_xyz_in_Å": "the vacant site: 0.00 0.00 0.00; In 21: -1.10 0.43 1.36; Zn 61: -1.83 -0.12 -1.01; O 126: 0.28 -0.98 2.09; In 3: 1.55 -1.84 0.69; O 154: 2.70 -0.74 -0.51; O 132: -0.66 2.56 1.12; Ga 43: 2.26 -0.04 -2.14; O 113: -1.73 -1.05 -2.71; O 90: 1.04 -1.03 -3.07; O 82: -2.62 1.54 -1.58; O 92: 2.12 1.76 -2.08; Ga 38: 0.74 3.51 0.43; O 147: 0.56 -3.62 0.30; O 124: 2.45 2.96 0.63; O 79: -2.09 1.10 3.11", "about_this_form": ["The perfect film here is a lower form of the cell, to which the search for this defect led."], "O": "atom 154", "is": "the most changed O within 4 Å", "neighbours_(and_how_many_O_each_metal_has)": "Ga at 1.83 Å (4 O), In at 1.99 Å (4 O), Zn at 2.04 Å (4 O)", "from_the_defect_Å": 2.85, "in_the_perfect_film": "Ga at 1.83 Å (4 O), Zn at 1.99 Å (4 O), In at 2.04 Å (5 O)", "moved_from_there_Å": 0.22, "initial-state_shift_in_r²SCAN_eV": 0.03, "of_which_the_change_from_the_perfect_film_eV": 0.44, "absorption_in_the_perfect_film": {"cross-section_in_Mb_at_every_0.5_eV_from_528_eV": {"r²SCAN, whole hole": "0.00 0.00 0.00 0.00 0.02 0.09 0.18 0.25 0.30 0.41 0.52 0.67 0.89 0.94 0.92 0.85 0.72 0.66 0.68 0.76 0.77 0.72 0.67 0.59 0.56 0.62 0.66 0.60 0.51 0.44 0.40 0.35 0.32 0.31 0.30 0.28 0.27 0.29 0.33 0.35 0.37", "r²SCAN, half a hole": "0.00 0.00 0.00 0.01 0.05 0.11 0.19 0.25 0.31 0.43 0.52 0.62 0.77 0.89 0.96 0.93 0.82 0.74 0.79 0.87 0.89 0.88 0.81 0.72 0.75 0.87 0.90 0.79 0.66 0.57 0.51 0.45 0.41 0.39 0.35 0.31 0.32 0.36 0.39 0.40 0.42", "LAK, whole hole": "0.00 0.00 0.00 0.01 0.04 0.11 0.19 0.24 0.30 0.43 0.53 0.71 0.91 0.91 0.88 0.82 0.69 0.61 0.65 0.72 0.73 0.70 0.63 0.56 0.55 0.60 0.62 0.57 0.49 0.42 0.38 0.35 0.32 0.31 0.30 0.28 0.28 0.31 0.34 0.35 0.36"}, "peaks_in_eV_(and_Mb)": {"r²SCAN, whole hole": "534.3 (0.94), 537.8 (0.78), 540.9 (0.66)", "r²SCAN, half a hole": "535.1 (0.97), 538.2 (0.89), 540.8 (0.90)", "LAK, whole hole": "534.2 (0.93), 537.7 (0.74), 540.9 (0.62)"}, "edge_eV": {"r²SCAN, whole hole": 531.45, "r²SCAN, half a hole": 531.5, "LAK, whole hole": 531.62}, "mean_energy_eV": {"r²SCAN, whole hole": 538.49, "r²SCAN, half a hole": 538.81, "LAK, whole hole": 538.46}}, "absorption_with_the_defect": {"cross-section_in_Mb_at_every_0.5_eV_from_528_eV": {"r²SCAN, whole hole": "0.00 0.00 0.00 0.00 0.01 0.13 0.37 0.42 0.32 0.34 0.46 0.50 0.64 0.90 1.02 1.01 0.91 0.80 0.70 0.63 0.58 0.58 0.61 0.55 0.48 0.51 0.58 0.57 0.50 0.46 0.42 0.37 0.32 0.32 0.31 0.30 0.30 0.31 0.35 0.39 0.41", "r²SCAN, half a hole": "0.00 0.00 0.00 0.00 0.02 0.12 0.34 0.48 0.43 0.44 0.44 0.44 0.57 0.78 0.98 1.07 1.06 0.96 0.86 0.77 0.71 0.77 0.79 0.68 0.62 0.70 0.75 0.70 0.65 0.59 0.50 0.43 0.40 0.38 0.35 0.34 0.34 0.37 0.41 0.44 0.44", "LAK, whole hole": "0.00 0.00 0.00 0.00 0.03 0.20 0.39 0.35 0.29 0.37 0.47 0.51 0.72 0.95 0.99 0.95 0.86 0.73 0.63 0.59 0.55 0.56 0.58 0.51 0.46 0.50 0.57 0.54 0.48 0.45 0.40 0.35 0.32 0.31 0.30 0.30 0.31 0.32 0.35 0.38 0.40"}, "peaks_in_eV_(and_Mb)": {"r²SCAN, whole hole": "531.3 (0.43), 535.2 (1.03), 539.0 (0.61), 541.2 (0.59)", "r²SCAN, half a hole": "531.5 (0.48), 535.7 (1.07), 538.8 (0.80), 540.9 (0.75)", "LAK, whole hole": "531.1 (0.40), 534.9 (1.00), 538.9 (0.58), 541.1 (0.57)"}, "edge_eV": {"r²SCAN, whole hole": 530.75, "r²SCAN, half a hole": 530.81, "LAK, whole hole": 530.59}, "mean_energy_eV": {"r²SCAN, whole hole": 538.47, "r²SCAN, half a hole": 538.71, "LAK, whole hole": 538.4}}, "change_from_the_perfect_film_eV": {"edge": {"r²SCAN, whole hole": -0.7, "r²SCAN, half a hole": -0.69, "LAK, whole hole": -1.02}, "mean energy": {"r²SCAN, whole hole": -0.02, "r²SCAN, half a hole": -0.1, "LAK, whole hole": -0.05}}, "run_times": ["r²SCAN ground state, with core levels and field gradients, in VASP, 2 runs (167 to 168 atoms): 668 to 784 s each on 16 vCPUs (AMD EPYC, Intel Xeon).", "r²SCAN single point with a core hole, and its absorption at that density, in VASP, 2 runs (167 to 168 atoms): 3,074 to 3,574 s each on 16 vCPUs (AMD EPYC).", "r²SCAN single point with half a core hole, and its absorption at that density, in VASP, 2 runs (167 to 168 atoms): 2,144 to 5,129 s each on 16 vCPUs (Intel Xeon).", "LAK single point with a core hole, and its absorption at that density, in VASP, 2 runs (167 to 168 atoms): 3,247 to 4,471 s each on 16 vCPUs (AMD EPYC).", "LAK ground state, with core levels and field gradients, in VASP, 2 runs (167 to 168 atoms): 714 to 900 s each on 16 vCPUs (AMD EPYC, Intel Xeon)."]}